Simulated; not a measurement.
{"formula": "Y6C2N", "space_group": "C2/m", "property": "magnetic moments under pressure", "method": {"name": "r²SCAN+rVV10, from cells of slightly less and more volume with the shape and atoms relaxed, at 0 K", "program": "dft", "known_error": "In our tests of r²SCAN on three strongly magnetic metals, the net moment's fall with pressure was within 12% of the measured one in two of them, but three times too small in YFe₂, and in 29 crystals whose d ln m/d ln V was 1 or more, another meta-GGA found no magnetic order in half, and typically differed by a factor of two in the rest."}, "notes": ["Its molecules, chains or layers are only weakly bound to one another, so the modulus, and any slope per GPa, is rough."], "caution": "The crystal's structure or ground state is in some doubt; see the notes after the results.", "structure": {"cell": {"a": 15.839, "b": 3.57, "c": 7.308, "beta": 105.36}, "sites": [["Y", "4i", 0.1592, 0, 0.0962], ["Y", "4i", 0.1718, 0, 0.5676], ["Y", "4i", 0.4945, 0, 0.7684], ["C", "4i", 0.3358, 0, 0.6712], ["N", "2a", 0, 0, 0]], "relaxed_in": "r²SCAN+rVV10", "starting_structure": "a calculated one from the Alexandria database"}, "values": {"log_moment_slope_with_log_volume": 1.74, "hydrostatic_bulk_modulus_GPa": 70.0}, "ground_state": {"method": "r²SCAN+rVV10", "program": "dft", "energy_above_hull_meV_per_atom": 21, "magnetic_order": "ferromagnetic"}, "notes_on_the_results": {"notes": ["With 2% less and more volume (steps of 0.02 in ln V), and the shape and atoms relaxed, in the same magnetic order, the pressure changes by +1.47 and −1.33 GPa, which is a bulk modulus of 70.0 GPa. Each 1% of volume changes a by 0.36%, b by 0.28% and c by 0.40%, and the angles too.", "The integral of the spin density's size, which is 0.19 μB per atom, changes by −3.00% when squeezed and by +3.95% when stretched, so d ln m/d ln V is 1.74. The net moment changes by −0.050 and +0.067 μB per formula unit.", "The remaining notes are on the crystal's structure and ground state.", "DFT often gives a metal weak moments that the real one lacks, so this one's may not be real."]}, "run_times": {"this_property": ["r²SCAN+rVV10 relaxation in a fixed cell, 9 runs (9 atoms, 525 k-points, spin-polarised): from 36 s (2 steps) to 73 s (3 steps) on 16 vCPUs (AMD EPYC), summing to 8.6 min."]}}